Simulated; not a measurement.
{"formula": "Ta3CS3", "space_group": "P2_1/m", "property": "electric field gradients and quadrupole couplings", "method": {"name": "r²SCAN", "program": "dft", "known_error": "In our tests on 74 crystals, 83 quadrupole couplings of various elements lay typically 10% from the measured ones, and within 25% four times in five, though small ones can be far off."}, "notes": ["The gradients are for atoms at rest. Vzz is the tensor's principal value of largest size. A coupling is the size of eQVzz/h, for the isotope's tabulated quadrupole moment Q (Stone, IAEA, INDC(NDS)-0833, 2021). A site's number counts its element's sites in the structure's order.", "Spin–orbit coupling is left out, which can move the gradients at and beside Ta. In our tests it moved some heavy elements' by next to nothing, and Bi's in Bi₂Se₃ by over half."], "caution": "Some of these results are doubtful; see the notes after them.", "values": {"sites": {"Ta1": {"Vzz_1e21_V_per_m2": -6.33, "asymmetry": 0.38, "isotope": "181Ta", "quadrupole_coupling_size_MHz": 486, "highest_NQR_line_MHz": 103}, "Ta2": {"Vzz_1e21_V_per_m2": 15.5, "asymmetry": 0.47, "isotope": "181Ta", "quadrupole_coupling_size_MHz": 1189, "highest_NQR_line_MHz": 249}, "Ta3": {"Vzz_1e21_V_per_m2": -14.6, "asymmetry": 0.03, "isotope": "181Ta", "quadrupole_coupling_size_MHz": 1122, "highest_NQR_line_MHz": 240}, "C": {"Vzz_1e21_V_per_m2": 0.39, "asymmetry": 0.45}, "S1": {"Vzz_1e21_V_per_m2": 3.3, "asymmetry": 0.14, "Vzz_axis": "towards a neighbouring Ta", "isotope": "33S", "quadrupole_coupling_size_MHz": 5.53, "highest_NQR_line_MHz": 2.78}, "S2": {"Vzz_1e21_V_per_m2": -1.51, "asymmetry": 0.33, "Vzz_axis": "at 41° to its shortest bond (to Ta)", "isotope": "33S", "quadrupole_coupling_size_MHz": 2.53, "highest_NQR_line_MHz": 1.29}, "S3": {"Vzz_1e21_V_per_m2": 5.27, "asymmetry": 0.69, "Vzz_axis": "at 71° to its shortest bond (to Ta)", "isotope": "33S", "quadrupole_coupling_size_MHz": 8.85, "highest_NQR_line_MHz": 4.76}}}, "structure": {"cell": {"a": 7.015, "b": 3.327, "c": 9.716, "beta": 90.5}, "sites": [["Ta", "2e", 0.0848, 0.25, 0.3851], ["Ta", "2e", 0.1342, 0.25, 0.8378], ["Ta", "2e", 0.6801, 0.25, 0.3666], ["C", "2e", 0.1178, 0.25, 0.6097], ["S", "2e", 0.1225, 0.25, 0.1237], ["S", "2e", 0.6168, 0.25, 0.1207], ["S", "2e", 0.619, 0.25, 0.6232]], "relaxed_in": "r²SCAN", "starting_structure": "a calculated one from the Alexandria database"}, "ground_state": {"method": "r²SCAN", "program": "dft", "energy_above_hull_meV_per_atom": 60, "magnetic_order": "none"}, "notes_on_the_results": {"notes": ["By Löwdin's projections, S1's p orbital along the axis of Vzz holds 1.50 electrons, and the two across it 1.53 each on average; S2's p orbital along the axis of Vzz holds 1.52 electrons, and the two across it 1.46 each on average; S3's p orbital along the axis of Vzz holds 1.51 electrons, and the two across it 1.59 each on average. These counts move charge from anions to cations, so they compare only between sites with like neighbours, and to about 0.03 electron. In our tests an imbalance of under 0.2 electron followed the gradient poorly.", "At Ta1, Ta2, Ta3 and C, a coarser mesh of k-points may change the gradient by up to a quarter, or by 0.04 × 10²¹ V/m² where it is small."]}, "run_times": {"this_property": ["r²SCAN single point with electric field gradients, 2 runs (14 atoms): 11 s (400 k-points) and 18 s (840 k-points) on 16 vCPUs (AMD EPYC).", "r²SCAN single point (14 atoms, 400 k-points): 17 s on 16 vCPUs (AMD EPYC).", "Together these used 12 vCPU-minutes."]}}